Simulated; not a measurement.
{"formula": "Co2Ni4Ga2C", "space_group": "P4/mmm", "property": "magnetic moments under pressure", "method": {"name": "r²SCAN, from cells of slightly less and more volume with the shape and atoms relaxed, at 0 K", "program": "dft", "known_error": "In our tests of r²SCAN on three strongly magnetic metals, the net moment's fall with pressure was within 12% of the measured one in two of them, but three times too small in YFe₂, and in 29 crystals whose d ln m/d ln V was 1 or more, another meta-GGA found no magnetic order in half, and typically differed by a factor of two in the rest."}, "notes": ["The remaining notes are on the crystal's structure and ground state.", "r²SCAN puts the magnetic metals Cr, Fe and Co too low in energy beside many of their compounds, so one that has been made can seem unstable, most of all where that element is among its competing phases.", "r²SCAN can give a metal moments that are too large, or that the real one lacks, and can choose the wrong order."], "values": {"log_moment_slope_with_log_volume": 7.52, "hydrostatic_bulk_modulus_GPa": 203}, "structure": {"cell": {"a": 3.674, "c": 7.075}, "sites": [["Co", "2e", 0, 0.5, 0.5], ["Ni", "2f", 0, 0.5, 0], ["Ni", "2g", 0, 0, 0.237], ["Ga", "2h", 0.5, 0.5, 0.2382], ["C", "1b", 0, 0, 0.5]], "relaxed_in": "r²SCAN", "starting_structure": "a calculated one, made by putting other elements into a structure from the Materials Project or the Crystallography Open Database and relaxing it with the learned potential PET-OMat"}, "ground_state": {"method": "r²SCAN", "program": "dft", "energy_above_hull_meV_per_atom": 76, "magnetic_order": "antiferromagnetic"}, "notes_on_the_results": {"notes": ["With 2% less and more volume (steps of 0.02 in ln V), and the shape and atoms relaxed, in the same magnetic order, the pressure changes by +4.28 and −3.84 GPa, which is a bulk modulus of 203 GPa. Each 1% of volume changes a by 0.29% and c by 0.41%.", "The integral of the spin density's size, which is 0.23 μB per atom, changes by −15.08% when squeezed and by +15.00% when stretched, so d ln m/d ln V is 7.52."]}, "run_times": {"this_property": ["r²SCAN relaxation in a fixed cell, 8 runs (18 atoms, 480 k-points, spin-polarised): from 1.7 min to 3.5 min (both of those: 3 steps) on 16 vCPUs (Intel Xeon), summing to 18 min."]}}